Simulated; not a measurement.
{"formula": "RbBF4", "space_group": "Pnma", "property": "phonon spectrum", "method": {"name": "harmonic phonons by finite displacements in r²SCAN", "program": "Our DFT code for the forces and phonopy 4.13 for the interpolation, with our own scripts for the force constants and sums", "known_error": "In our tests of r²SCAN on insulators without moments, the highest optical frequency at Γ, without any longitudinal shift, was typically 1.3% from the measured one (91 crystals) and the entropy at 298 K 1.2% (62), with nine in ten within about 6 and 4%, but one soft polar mode was 30% too low."}, "notes": ["The force constants are from frozen waves at 8 distinct wavevectors, on a superlattice that is at least 11 Å across.", "The LO–TO splitting is from Born charges and ε∞ found by perturbation theory in our DFT code with r²SCAN.", "The optical frequencies at Γ are without the shift of the longitudinal modes.", "The sums over the modes are given whether or not the crystal survives to each temperature, and leave out anharmonicity and thermal expansion.", "An instability between the calculated wavevectors could be missed, as could a weak one to a uniform strain.", "The Debye temperature is that of a Debye spectrum with the same mean frequency, and can lie far from the usual one, which rests on the sound waves.", "The dispersion's lines are in the reciprocal axes of the conventional cell, and run from Γ up to the wave that doubles the primitive cell. A point with * is interpolated, which is least sure for the lowest branches, and can make a real mode imaginary. At ζ = 0 the longitudinal modes have their shift for that direction.", "Wavevectors q are in the reciprocal axes of the conventional cell.", "The remaining notes are on the crystal's structure and ground state.", "The gap of a halide in r²SCAN is typically 25 to 35% too narrow, by our tests."], "caution": "The crystal's structure or ground state is in some doubt; see the notes after the results.", "values": {"has_imaginary_modes": false, "highest_frequency_cm-1": 1170, "optical_frequencies_at_gamma_cm-1": [32, 34, 43, 51, 53, 53, 54, 60, 66, 66, 67, 69, 69, 78, 83, 94, 96, 99, 101, 102, 104, 105, 107, 108, 109, 109, 112, 113, 116, 120, 128, 131, 132, 352, 353, 353, 356, 357, 360, 360, 361, 514, 514, 515, 518, 519, 519, 520, 520, 526, 526, 527, 529, 767, 768, 768, 768, 1017, 1017, 1035, 1036, 1044, 1050, 1053, 1076, 1088, 1089, 1106, 1160], "highest_longitudinal_frequency_at_gamma_cm-1": 1170, "frequencies_at_zone_boundary_cm-1": {"q = (0, 0, 1/2)": [21, 21, 32, 32, 50, 50, 51, 51, 58, 58, 60, 60, 78, 78, 82, 82, 85, 85, 90, 90, 93, 93, 99, 99, 107, 107, 110, 110, 112, 112, 114, 114, 122, 122, 134, 134, 351, 351, 356, 356, 356, 356, 361, 361, 515, 515, 516, 516, 520, 520, 521, 521, 526, 526, 528, 528, 767, 767, 768, 768, 1023, 1023, 1029, 1029, 1054, 1054, 1075, 1075, 1117, 1117, 1130, 1130], "q = (0, 1/2, 1/2)": [29, 29, 45, 45, 50, 50, 60, 60, 64, 64, 65, 65, 71, 71, 73, 73, 81, 81, 91, 91, 98, 98, 102, 102, 105, 105, 114, 114, 114, 114, 118, 118, 126, 126, 126, 126, 351, 351, 353, 353, 358, 358, 364, 364, 514, 514, 517, 517, 520, 520, 521, 521, 526, 526, 526, 526, 767, 767, 767, 767, 1030, 1030, 1033, 1033, 1058, 1058, 1083, 1083, 1104, 1104, 1120, 1120], "q = (1/2, 0, 0)": [30, 30, 31, 31, 43, 43, 50, 50, 57, 57, 63, 63, 64, 64, 70, 70, 78, 78, 83, 83, 97, 97, 103, 103, 107, 107, 108, 108, 109, 109, 115, 115, 128, 128, 151, 151, 352, 352, 356, 356, 356, 356, 361, 361, 514, 514, 516, 516, 520, 520, 520, 520, 527, 527, 528, 528, 767, 767, 768, 768, 1017, 1017, 1035, 1035, 1046, 1046, 1072, 1072, 1091, 1091, 1166, 1166], "q = (1/2, 0, 1/2)": [34, 34, 39, 39, 44, 44, 50, 50, 59, 59, 65, 65, 67, 67, 79, 79, 88, 88, 93, 93, 94, 94, 102, 102, 102, 102, 104, 104, 110, 110, 116, 116, 126, 126, 137, 137, 352, 352, 355, 355, 356, 356, 361, 361, 515, 515, 516, 516, 520, 520, 520, 520, 526, 526, 529, 529, 767, 767, 768, 768, 1023, 1023, 1029, 1029, 1061, 1061, 1071, 1071, 1098, 1098, 1147, 1147], "q = (0, 1/2, 0)": [34, 34, 35, 35, 47, 47, 54, 54, 56, 56, 59, 59, 69, 69, 75, 75, 82, 82, 93, 93, 96, 96, 99, 99, 111, 111, 112, 112, 118, 118, 122, 122, 124, 124, 125, 125, 351, 351, 354, 354, 358, 358, 365, 365, 514, 514, 517, 517, 520, 520, 521, 521, 526, 526, 526, 526, 767, 767, 767, 767, 1041, 1041, 1044, 1044, 1062, 1062, 1075, 1075, 1090, 1090, 1118, 1118], "q = (1/2, 1/2, 0)": [39, 39, 39, 39, 46, 46, 46, 46, 57, 57, 57, 57, 76, 76, 76, 76, 83, 83, 83, 83, 102, 102, 102, 102, 110, 110, 110, 110, 120, 120, 120, 120, 124, 124, 124, 124, 352, 352, 352, 352, 362, 362, 362, 362, 515, 515, 515, 515, 520, 520, 520, 520, 526, 526, 526, 526, 767, 767, 767, 767, 1048, 1048, 1048, 1048, 1060, 1060, 1060, 1060, 1107, 1107, 1107, 1107], "q = (1/2, 1/2, 1/2)": [42, 42, 42, 42, 52, 52, 52, 52, 68, 68, 68, 68, 72, 72, 72, 72, 84, 84, 84, 84, 97, 97, 97, 97, 109, 109, 109, 109, 119, 119, 119, 119, 124, 124, 124, 124, 352, 352, 352, 352, 361, 361, 361, 361, 516, 516, 516, 516, 520, 520, 520, 520, 526, 526, 526, 526, 767, 767, 767, 767, 1030, 1030, 1030, 1030, 1079, 1079, 1079, 1079, 1105, 1105, 1105, 1105]}, "dispersion_cm-1": {"(ζ, 0, 0)": {"ζ = 0": [0, 0, 0, 32, 34, 43, 53, 53, 54, 57, 60, 66, 66, 67, 69, 71, 78, 83, 94, 97, 99, 101, 102, 105, 105, 107, 108, 109, 109, 112, 113, 116, 120, 128, 132, 162, 352, 353, 353, 356, 357, 360, 360, 361, 514, 514, 515, 518, 519, 519, 520, 521, 526, 527, 529, 529, 767, 768, 768, 768, 1017, 1017, 1035, 1036, 1044, 1052, 1053, 1076, 1089, 1106, 1160, 1170], "ζ = 1/4*": [16, 16, 29, 36, 39, 41, 46, 49, 59, 59, 62, 63, 65, 66, 67, 75, 78, 80, 86, 94, 96, 100, 101, 103, 106, 106, 106, 109, 110, 112, 113, 116, 123, 131, 138, 159, 352, 353, 354, 356, 357, 359, 360, 361, 514, 514, 515, 517, 519, 519, 520, 521, 526, 527, 528, 529, 767, 767, 768, 768, 1017, 1017, 1035, 1036, 1045, 1048, 1060, 1081, 1084, 1101, 1163, 1169], "ζ = 1/2": [30, 30, 31, 31, 43, 43, 50, 50, 57, 57, 63, 63, 64, 64, 70, 70, 78, 78, 83, 83, 97, 97, 103, 103, 107, 107, 108, 108, 109, 109, 115, 115, 128, 128, 151, 151, 352, 352, 356, 356, 356, 356, 361, 361, 514, 514, 516, 516, 520, 520, 520, 520, 527, 527, 528, 528, 767, 767, 768, 768, 1017, 1017, 1035, 1035, 1046, 1046, 1072, 1072, 1091, 1091, 1166, 1166]}, "(0, ζ, 0)": {"ζ = 0": [0, 0, 0, 32, 34, 43, 51, 53, 53, 60, 66, 66, 67, 69, 69, 71, 78, 83, 94, 97, 99, 101, 102, 104, 105, 107, 109, 109, 109, 112, 113, 120, 128, 131, 132, 143, 352, 353, 353, 356, 357, 360, 360, 361, 514, 515, 516, 518, 519, 519, 520, 521, 526, 526, 527, 529, 767, 768, 768, 768, 1017, 1035, 1036, 1044, 1050, 1053, 1076, 1088, 1089, 1106, 1107, 1160], "ζ = 1/4*": [18, 28, 31, 42, 43, 44, 46, 49, 56, 60, 61, 62, 69, 70, 76, 79, 80, 83, 84, 88, 98, 99, 99, 106, 107, 107, 108, 113, 113, 116, 119, 122, 125, 127, 130, 136, 351, 352, 353, 356, 358, 359, 361, 364, 514, 515, 516, 517, 520, 520, 520, 521, 526, 526, 526, 527, 767, 767, 768, 768, 1028, 1038, 1040, 1048, 1052, 1064, 1072, 1083, 1084, 1104, 1104, 1145], "ζ = 1/2": [34, 34, 35, 35, 47, 47, 54, 54, 56, 56, 59, 59, 69, 69, 75, 75, 82, 82, 93, 93, 96, 96, 99, 99, 111, 111, 112, 112, 118, 118, 122, 122, 124, 124, 125, 125, 351, 351, 354, 354, 358, 358, 365, 365, 514, 514, 517, 517, 520, 520, 521, 521, 526, 526, 526, 526, 767, 767, 767, 767, 1041, 1041, 1044, 1044, 1062, 1062, 1075, 1075, 1090, 1090, 1118, 1118]}, "(0, 0, ζ)": {"ζ = 0": [0, 0, 0, 32, 34, 43, 51, 53, 53, 54, 60, 66, 67, 69, 69, 71, 78, 83, 94, 97, 99, 101, 102, 104, 105, 108, 109, 109, 112, 113, 116, 120, 121, 131, 132, 149, 352, 353, 353, 356, 357, 360, 360, 361, 514, 514, 517, 518, 519, 519, 520, 521, 526, 526, 527, 529, 767, 768, 768, 768, 1017, 1017, 1035, 1036, 1050, 1053, 1076, 1088, 1089, 1106, 1129, 1161], "ζ = 1/4*": [11, 19, 29, 30, 42, 45, 49, 54, 57, 59, 59, 62, 64, 72, 73, 82, 84, 84, 92, 95, 96, 97, 101, 101, 105, 106, 109, 110, 111, 113, 116, 118, 121, 129, 131, 144, 352, 352, 354, 356, 356, 359, 360, 361, 514, 514, 516, 516, 520, 520, 520, 520, 526, 526, 528, 529, 767, 768, 768, 768, 1019, 1019, 1033, 1033, 1052, 1054, 1076, 1080, 1103, 1112, 1126, 1151], "ζ = 1/2": [21, 21, 32, 32, 50, 50, 51, 51, 58, 58, 60, 60, 78, 78, 82, 82, 85, 85, 90, 90, 93, 93, 99, 99, 107, 107, 110, 110, 112, 112, 114, 114, 122, 122, 134, 134, 351, 351, 356, 356, 356, 356, 361, 361, 515, 515, 516, 516, 520, 520, 521, 521, 526, 526, 528, 528, 767, 767, 768, 768, 1023, 1023, 1029, 1029, 1054, 1054, 1075, 1075, 1117, 1117, 1130, 1130]}}, "density_of_states": {"bin_width_cm-1": 100, "percent_of_modes": [31, 19, 0, 11, 0, 17, 0, 6, 0, 0, 13, 4]}, "mean_frequency_cm-1": 390, "mean_frequency_by_element_cm-1": {"Rb": 79, "B": 908, "F": 338}, "debye_temperature_of_the_mean_frequency_K": 747, "widest_gap_cm-1": 249, "branch_groups": [{"branches": 36, "range_cm-1": [0, 162], "kinetic_energy_percent": {"F": 63, "Rb": 33}}, {"branches": 8, "range_cm-1": [351, 365], "kinetic_energy_percent": {"F": 100}}, {"branches": 12, "range_cm-1": [513, 530], "kinetic_energy_percent": {"F": 93}}, {"branches": 4, "range_cm-1": [767, 768], "kinetic_energy_percent": {"F": 100}}, {"branches": 12, "range_cm-1": [1017, 1170], "kinetic_energy_percent": {"B": 80, "F": 20}}], "zero_point_energy_meV_per_atom": 72.4, "vibrational_free_energy_meV_per_atom": {"50 K": 71, "100 K": 67, "200 K": 49, "298 K": 24, "600 K": -88, "1000 K": -290}, "vibrational_entropy_J_per_K_mol_atoms": {"50 K": 5.3, "100 K": 12.1, "200 K": 21.4, "298 K": 28.1, "600 K": 42.3, "1000 K": 54.1}, "isochoric_heat_capacity_J_per_K_mol_atoms": {"50 K": 7.8, "100 K": 11.5, "200 K": 15.4, "298 K": 18.1, "600 K": 22.2, "1000 K": 23.8}, "isochoric_specific_heat_at_298_K_J_per_g_K": 0.631, "mean_on_site_force_constant_N_per_m": {"Rb": 38, "B": 600, "F": 217}, "rms_displacement_along_one_axis_at_298_K_Å": {"Rb": 0.166, "B": 0.165, "F": 0.217}, "rms_displacement_along_one_axis_at_0_K_Å": {"Rb": 0.055, "B": 0.065, "F": 0.082}, "rms_displacement_by_axis_at_298_K_Å": {"Rb": {"a": 0.149, "b": 0.189, "c": 0.158}, "B": {"a": 0.163, "b": 0.174, "c": 0.157}, "F": {"a": 0.22, "b": 0.215, "c": 0.215}}}, "structure": {"cell": {"a": 9.089, "b": 5.514, "c": 7.246}, "sites": [["Rb", "4c", 0.1858, 0.25, 0.1601], ["B", "4c", 0.0617, 0.25, 0.6934], ["F", "4c", 0.173, 0.25, 0.5599], ["F", "4c", 0.4228, 0.25, 0.8882], ["F", "8d", 0.0772, 0.0428, 0.8057]], "relaxed_in": "r²SCAN", "starting_structure": "a calculated one from the Materials Project"}, "ground_state": {"method": "r²SCAN", "program": "our DFT code", "energy_above_hull_meV_per_atom": 0, "magnetic_order": "none"}, "notes_on_the_results": {"notes": ["The zone's boundary is listed only where a wave doubles the cell. The softest mode there has 51% of its kinetic energy on F and 44% on Rb, and moves the atoms mostly along b. F moves furthest.", "The remaining notes are on the crystal's structure and ground state.", "Only estimates put some other structures of this formula higher, so one may still be lower. They rest partly on a stored DFT result in ABINIT's r²SCAN, shifted by a fit to the scale of our DFT code's r²SCAN, and partly on a structure that a learned potential relaxed, and DFT didn't."]}, "run_times": {"this_property": ["Our DFT code, r²SCAN single point, 23 runs (24 atoms, 32 k-points): 18 to 24 s each on 4 vCPUs, summing to 8.1 min.", "Our DFT code, r²SCAN single point, 71 runs (48 atoms, 16 k-points): 14 to 24 s each on 16 vCPUs (AMD EPYC), summing to 20 min.", "Our DFT code, r²SCAN DFPT permittivity and Born charges with their ground state (24 atoms, 36 k-points, further k-points of its own for the field's response): 15 s on 16 vCPUs (AMD EPYC).", "phonopy, phonon spectrum and thermal properties from given force constants (24 atoms): 4 s on 4 vCPUs (AMD EPYC).", "phonopy, phonon density of states from given force constants (24 atoms): 2 s on 4 vCPUs (AMD EPYC).", "phonopy, phonon dispersion from given force constants (24 atoms): 2 s on 4 vCPUs (AMD EPYC).", "Together these used 6.1 vCPU-hours."]}}